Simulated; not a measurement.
{"formula": "K2Ba2US6", "space_group": "C2/m", "property": "effective masses", "method": {"name": "r²SCAN+rVV10 without spin–orbit coupling or phonons, as the bare bands' conductivity masses, averaged over each edge's carriers at 300 K", "program": "The DFT code and BoltzTraP2 26.3.1"}, "notes": ["A carrier's mass is the harmonic mean over directions.", "The distance to the next band is the least at one k-point, among the states within 0.1 eV of the edge.", "A density-of-states mass gives the effective density of states at 300 K, and can lie under the conductivity mass where a band isn't parabolic.", "Values are capped at 50 mₑ. A heavier mass is only rough, and the interpolation's noise can make it far too light.", "In reality an actinide's 5f bands are much changed by spin–orbit coupling and by correlation, which are left out, so the figures for any edge that is made of them are only a rough guide.", "Coordinates of k are in the reciprocal axes of the conventional cell.", "The remaining notes are on the crystal's structure and ground state.", "The gap in r²SCAN+rVV10 is typically 20 to 30% too narrow, by our tests.", "With spin–orbit coupling a gap in r²SCAN+rVV10 is usually too narrow, so it needn't be nearer the real one than the gap without."], "caution": "Some of these results are doubtful; see the notes after them.", "structure": {"cell": {"a": 7.754, "b": 12.764, "c": 7.568, "beta": 109.88}, "sites": [["K", "4g", 0, 0.1766, 0], ["Ba", "4h", 0, 0.3388, 0.5], ["U", "2c", 0, 0, 0.5], ["S", "4i", 0.198, 0, 0.2905], ["S", "8j", 0.2087, 0.1434, 0.7061]], "relaxed_in": "r²SCAN+rVV10", "starting_structure": "a calculated one from the Alexandria database"}, "values": {"electron_mass_mₑ": "over 50", "electron_masses_by_direction_mₑ": {"along b": "over 50", "at 7° from a": "over 50", "at 7° from the normal to the ab plane": "over 50"}, "electron_density_of_states_mass_mₑ": 29, "effective_density_of_conduction_states_at_300_K_per_cm3": 4e+21, "conduction_bottom_at": "zone-boundary point k = (0, 1, 0.5)", "distance_to_the_next_conduction_band_eV": 0.32, "hole_mass_mₑ": 2.0, "hole_masses_by_direction_mₑ": {"along b": 1.3, "at 6° from the normal to the bc plane": 2.0, "at 6° from c": 5.5}, "hole_density_of_states_mass_mₑ": 3.4, "effective_density_of_valence_states_at_300_K_per_cm3": 1.6e+20, "valence_top_at": "zone-boundary point k = (0.5, 0.5, −0.5)", "distance_to_the_next_valence_band_eV": 0.24}, "ground_state": {"method": "r²SCAN+rVV10", "program": "dft", "energy_above_hull_meV_per_atom": 104, "magnetic_order": "none"}, "notes_on_the_results": {"notes": ["The conduction band comes within 0.02 eV of its bottom at the zone-boundary point k = (0.5, 0.5, −0.5) too.", "Electrons, whose edge lies at the zone-boundary point k = (0, 1, 0.5): 310 mₑ along b, 470 at 7° from a and 1600 at 7° from the normal to the ab plane, with a harmonic mean of 510. Their band comes within 0.02 eV of that edge at the zone-boundary point k = (0.5, 0.5, −0.5), where the gap counts as direct. Their density-of-states mass, with all bands and valleys, is 29.3 mₑ. At the edge's own wavevector, the next band lies 0.38 eV higher. Among the states within 0.1 eV of the edge, that vertical distance falls to about 0.32 eV.", "With spin–orbit coupling the conduction bottom is at Γ, so the electrons' masses may differ from these.", "The gap of these bands, 1.21 eV, is well under HSE06's with spin–orbit coupling, 2.15, so their edges may be other states than the real ones, or have other shapes."], "on_the_method": {"known_error": "We have no test on bands as narrow as its electrons', whose masses depend strongly on the functional, and whose real carriers often hop as small polarons."}}, "run_times": {"this_property": ["r²SCAN+rVV10 single point with band energies, 5 runs (11 atoms, 3×3×3 k-mesh): from 6 s (bands at 52 k-points) to 31 s (bands at 320 k-points) on 16 vCPUs, summing to 86 s.", "BoltzTraP2, band interpolation and Boltzmann transport (11 atoms, 7 bands, 568 irreducible k-points): 5 s on 4 vCPUs (AMD EPYC).", "Together these used 23 vCPU-minutes."]}}